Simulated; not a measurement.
{"formula": "P3N5", "space_group": "Imm2", "property": "lattice thermal conductivity", "of": {"temperature_K": 300}, "method": {"name": "the phonons' Boltzmann equation with three-phonon, four-phonon and isotope scattering, and wave-like tunnelling between branches, on forces from r²SCAN", "program": "The DFT code, phono3py 4.13 and FourPhonon 1.3, with our own scripts for the force constants", "known_error": "In our test of r²SCAN near 300 K on 44 crystals that are bonded in three dimensions, it lay typically 13% above single crystals' measured values and 50% above polycrystals', and one in ten was off by a factor of 2."}, "notes": ["The conductivity is a mean over directions, for the perfect lattice as it is at 0 K, whether or not that survives to this temperature.", "The force constants were fitted to the forces in 178 randomly displaced supercells, with Born charges found by perturbation theory with r²SCAN.", "The strongest bonds set the cubic forces' share, which says little of a loosely held atom.", "The carriers' medians are weighted by the heat that each mode carries, and that of the free path needn't be the product of the other two. These medians follow whichever modes still carry the heat, so more scattering can raise them.", "The carriers' speed along a direction is only its part that way, and the figures that name no direction are of the mean.", "Branches are counted from the lowest at each wavevector.", "The phonons' mesh has 1,254 wavevectors, and a listed mode's share of the heat is that of all its equivalent wavevectors together. The modes nearest Γ also stand for the longer waves that the mesh misses, so their shares, and those of the lowest frequencies, depend on the mesh.", "The grains' walls are taken to scatter every phonon. The values by axis within one grain include tunnelling.", "An element's sites are numbered in the order in which the structure lists them.", "Wavevectors q are in the reciprocal axes of the conventional cell. After ≡ comes the shortest equivalent one.", "The remaining notes are on the crystal's structure and ground state.", "The measured crystal that matches it was made under high pressure, and may be only metastable at normal pressure.", "A real form can lie above another if it is made at high pressure or temperature. DFT can also misrank two forms, as r²SCAN puts rutile above anatase, and hcp Co above bcc.", "The gap in r²SCAN is typically 20 to 30% too narrow, by our tests."], "structure": {"cell": {"a": 2.616, "b": 12.933, "c": 4.433}, "sites": [["P", "2a", 0, 0, 0], ["P", "4d", 0, 0.3176, 0.1532], ["N", "2b", 0, 0.5, 0.6971], ["N", "4d", 0, 0.1039, 0.7769], ["N", "4d", 0, 0.2249, 0.427]], "relaxed_in": "r²SCAN", "starting_structure": "a measured one from the Crystallography Open Database"}, "values": {"conductivity_W_per_m_K": 88, "conductivity_by_axis_W_per_m_K": {"a": 190, "b": 44, "c": 31}, "isotopically_pure_conductivity_W_per_m_K": 88, "conductivity_in_100_nm_grains_W_per_m_K": 42, "conductivity_by_axis_within_one_100_nm_grain_W_per_m_K": {"a": 96, "b": 16, "c": 14}, "frequency_below_which_heat_is_carried_in_100_nm_grains_cm-1": {"50%": 259, "90%": 477}, "percent_of_heat_by_the_lowest_three_branches_in_100_nm_grains": 56, "lattice_thermal_diffusivity_mm2_per_s": 39, "isochoric_heat_capacity_MJ_per_m3_K": 2.25, "heat_carriers": {"median_free_path_nm": 120, "median_speed_km_per_s": 6.2, "median_lifetime_ps": 13, "percent_of_heat_capacity_that_carries_half_the_heat": 2.2}, "heat_carriers_along_the_best_direction": {"median_speed_km_per_s": 6.4, "median_lifetime_ps": 10, "percent_of_heat_capacity_that_carries_half_the_heat": 2.0}, "heat_carriers_along_the_worst_direction": {"median_speed_km_per_s": 3.6, "median_lifetime_ps": 30, "percent_of_heat_capacity_that_carries_half_the_heat": 0.57}, "frequency_below_which_heat_is_carried_cm-1": {"50%": 173, "90%": 397}, "percent_of_heat_by_frequency_cm-1": {"0 to 50": 6, "50 to 100": 16, "100 to 150": 23, "150 to 200": 10, "200 to 250": 13, "250 to 300": 8, "300 to 350": 8, "350 to 400": 6, "400 to 450": 3, "450 to 500": 2, "over 500": 4}, "percent_of_heat_by_branch": {"1": 17, "2": 22, "3": 35, "4": 5, "5": 5, "6": 5, "7 to 24": 11}, "modes_that_carry_the_most_heat": [{"branch": 3, "at": "q = (1/19, 0, 1/11)", "equivalent_wavevectors": 4, "frequency_cm-1": 112, "speed_km_per_s": 14, "lifetime_ps": 55, "percent_of_heat": 3.3}, {"branch": 3, "at": "q = (1/19, 0, 0)", "equivalent_wavevectors": 2, "frequency_cm-1": 103, "speed_km_per_s": 15, "lifetime_ps": 84, "percent_of_heat": 3.2}, {"branch": 3, "at": "q = (1/19, 1/3, 1/11)", "equivalent_wavevectors": 8, "frequency_cm-1": 123, "speed_km_per_s": 12, "lifetime_ps": 33, "percent_of_heat": 3.1}, {"branch": 3, "at": "q = (1/19, 1/3, 0)", "equivalent_wavevectors": 4, "frequency_cm-1": 116, "speed_km_per_s": 13, "lifetime_ps": 42, "percent_of_heat": 2.7}, {"branch": 3, "at": "q = (0, 1/3, 0)", "equivalent_wavevectors": 2, "frequency_cm-1": 78, "speed_km_per_s": 8.7, "lifetime_ps": 110, "percent_of_heat": 2.0}, {"branch": 2, "at": "q = (1/19, 1/3, 0)", "equivalent_wavevectors": 4, "frequency_cm-1": 82, "speed_km_per_s": 7.3, "lifetime_ps": 85, "percent_of_heat": 1.7}, {"branch": 1, "at": "q = (1/19, 0, 0)", "equivalent_wavevectors": 2, "frequency_cm-1": 37, "speed_km_per_s": 6.2, "lifetime_ps": 230, "percent_of_heat": 1.6}, {"branch": 2, "at": "q = (1/19, 1/3, 1/11)", "equivalent_wavevectors": 8, "frequency_cm-1": 89, "speed_km_per_s": 6.7, "lifetime_ps": 55, "percent_of_heat": 1.6}], "heat_capacity_weighted_anharmonic_linewidth_percent_of_frequency": 0.46, "cubic_forces_at_classical_thermal_displacements_percent_of_harmonic": 9, "four_phonon_percent_of_heat_carrying_phonons_scattering": 2, "tunnelling_percent_of_conductivity": 0}, "ground_state": {"method": "r²SCAN", "program": "dft", "energy_above_hull_meV_per_atom": 88, "magnetic_order": "none"}, "notes_on_the_results": {"notes": ["The conductivity would be 3% higher without four-phonon scattering, and 7% lower in the relaxation-time approximation.", "Our own correction for the longest sound waves, which phono3py's mesh samples poorly, gives 11% of the conductivity.", "By the fitted force constants, the lowest optical mode at Γ is 250 cm⁻¹, with 78% of its kinetic energy on N (56% on N3 and 14% on N2) and 22% on P (14% on P1); and the lowest mode of the waves that double the cell, at the zone-boundary point q = (0, 0, 1) ≡ (0, 1, 0), is 78 cm⁻¹, with 53% of its kinetic energy on P (43% on P2 and 11% on P1) and 47% on N (21% on N3 and 13% on N2). A mode can be low because its atoms are heavy, so these shares needn't show which atom is held most loosely.", "A separate calculation of its harmonic spectrum, by frozen waves, found no imaginary mode at its own wavevectors.", "The remaining notes are on the crystal's structure and ground state.", "The crystal lies 88 meV per atom above another structure of this formula, one from the Materials Project in space group C2/c."]}, "run_times": {"this_property": ["Drawing of randomly displaced supercells: 2 s on 4 vCPUs (AMD EPYC).", "r²SCAN single point, 182 runs: from 5 s (24 atoms, 12 k-points) to 16 s (40 atoms, 18 k-points) on 4 vCPUs (AMD EPYC), summing to 27 min.", "r²SCAN DFPT permittivity and Born charges with their ground state (8 atoms, 135 k-points, further k-points of its own for the field's response): 15 s on 4 vCPUs (AMD EPYC).", "phono3py and FourPhonon, phonon Boltzmann transport with three-phonon scattering and randomly sampled four-phonon processes, after a fit of force constants to given forces (8 atoms, 1,254 three-phonon q-points): 3.2 min on 16 vCPUs (AMD EPYC).", "Together these used 2.7 vCPU-hours."]}}